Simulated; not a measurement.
{"formula": "W", "space_group": "Im-3m", "property": "electron–phonon coupling and superconductivity", "method": {"name": "Harmonic phonons and their coupling to the electrons by linear response in PBEsol, with spin–orbit coupling, and then the isotropic Eliashberg equations, with an assumed μ* of 0.13, the conventional value (arXiv:cond-mat/9604124), which we take at the phonons' root mean square energy", "program": "dft", "known_error": "In our tests on 11 heavy superconductors it gave 0.4 to 3.4 times the measured transition temperatures, and typically 0.8 times."}, "notes": ["The mesh of phonons stands for a supercell 14 Å wide. The electrons' smearing of 0.4 eV, with which the phonons were calculated, can hide a weak charge-density wave.", "A transition temperature of zero means that none was found down to 0.1 K.", "It's in PBEsol since the DFT code's linear response in r²SCAN doesn't take spin–orbit coupling."], "caution": "Some of these results are doubtful; see the notes after them.", "values": {"electron_phonon_coupling_lambda": 0.24, "most_strongly_coupled_share_of_the_zone_that_gives_half_of_lambda_percent": 26, "superconducting_temperature_K": 0.0, "superconducting_temperature_at_other_mu_star_K": {"0.10": 0, "0.16": 0}, "superconducting_temperature_anisotropic_K": 0.0, "sommerfeld_coefficient_with_phonon_enhancement_mJ_per_K2_per_mol_of_formula_units": 1.1, "states_of_both_spins_at_fermi_level_per_eV_per_atom": 0.38, "plasma_energy_eV": 7.0, "root_mean_square_fermi_speed_1e6_m_per_s": 0.89, "coupling_weighted_logarithmic_mean_phonon_energy_meV": 19, "coupling_weighted_root_mean_square_phonon_energy_meV": 20, "lambda_times_mean_square_phonon_energy_meV2": 99, "phonon_energy_below_which_half_of_lambda_lies_meV": 20, "highest_phonon_energy_meV": 28}, "measured": ["The measured resistivity is 5.28 μΩ cm, at 293 K (quoted by Wikipedia).", "The measured superconducting critical temperature is 0.015 K (quoted by Orús et al., Nanomaterials, 2022).", "The measured Sommerfeld coefficient is 1.01 mJ/K² per mole of formula units, from 0.35 to 25 K, from the heat capacity (Triplett et al., Journal of Low Temperature Physics, 1973).", "A measured resistivity includes scattering by defects, and in a magnet by spins.", "A measured coefficient includes the enhancement of the electrons' mass by phonons and by spin fluctuations.", "Measured: Sommerfeld coefficient 0.9 mJ/(K²·mol of atoms) (bcc).", "Measured: electron–phonon coupling constant 0.28 (empirical, from tunnelling, Tc and specific heat).", "Measured: electron–phonon coupling constant 0.26 (femtosecond pump-probe reflectivity).", "Measured: electron–phonon coupling constant 0.25 (bcc).", "Measured: plasma energy 6.41 eV (Drude fit by eye to infrared optical constants).", "Measured: plasma energy 6.4 eV.", "Measured: superconducting temperature 0.0154 K (bulk).", "Measured: superconducting temperature 0.015 K (approximate value).", "Measured: superconducting temperature 0.015 K (bcc)."], "structure": {"cell": {"a": 3.169}, "sites": [["W", "2a", 0, 0, 0]], "relaxed_in": "r²SCAN", "starting_structure": "a measured one from the Crystallography Open Database"}, "ground_state": {"method": "r²SCAN", "program": "dft", "energy_above_hull_meV_per_atom": 0, "magnetic_order": "none"}, "notes_on_the_results": {"notes": ["The values aren't for the structure given, but for the one to which it relaxes again in PBEsol without spin–orbit coupling, where its volume is 1.4% smaller.", "With an eighth of the points on the mesh for the Fermi surface, λ comes out 4% higher. The full mesh's density of states is within 3% of the converged one. The phonons' own mesh wasn't refined. The phonons were calculated directly at none of the wavevectors that would double the primitive cell, so an instability there could be missed."]}, "run_times": {"this_property": ["PBEsol single point (1 atom, 9×9×9 k-mesh): 1 s on 4 vCPUs (AMD EPYC).", "PBEsol relaxation, 2 runs (1 atom): 5 s (24×24×24 k-mesh, 4 steps) and 9 s (18×18×18 k-mesh, 5 steps) on 4 vCPUs (AMD EPYC).", "PBEsol+SOC DFPT electron–phonon coupling with its ground state, Boltzmann resistivity and Eliashberg equations (1 atom, 15×15×15 k-mesh, 5×5×5 q-mesh, 44×44×44 fine k- and q-mesh): 5.9 min on 60 vCPUs (AMD EPYC).", "Together these used 5.9 vCPU-hours."]}}